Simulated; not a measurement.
{"material": "R-3c LaAlO₃(10-14), distorted by relaxation, on Fm-3m NiSi₂(110)", "what": "A dielectric film's permittivity, and the inverse capacitance of its ideal interface, calculated in r²SCAN+rVV10", "check_against_measurements": "The interface capacitance from this method failed its check against measurements, so it is only an ideal, abrupt interface's and shouldn't be taken for a real device's. On six measured capacitors it did worse than guessing, being about 60 m²/F too low for two of amorphous Al₂O₃, for which sapphire stood in, and from 7 too low to 9 too high for the others. The permittivities were far better than guessing, but also missed the bars that were set beforehand: the static one through a few crystals with soft modes, and the electronic one narrowly.", "cell": {"method": "Both lattices are from r²SCAN+rVV10 in VASP, and the electrode is strained to fit the film. This is the pair's smallest fit, whose faces needn't be those that would grow. The learned potential PET-MAD, with D3's dispersion, relaxed 30 placings and chose the endings and how the two lie. r²SCAN+rVV10 in our DFT code then relaxed the stack to 0.01 eV/Å, within any symmetry that it nearly had, and with the electrode's last 3 Å held where that potential left it. The DFT runs have no spin. It wasn't searched for unstable modes, and nothing tests whether the two would react.", "film": {"bulk_lattice_lengths_A": [5.35, 5.35, 13.066], "atoms": 80, "thickness_between_outer_atoms_A": 20.8, "plane_at_the_interface_before_relaxing": "2 O"}, "electrode": {"bulk_lattice_lengths_A": [5.375, 5.375, 5.375], "atoms": 30, "thickness_between_outer_atoms_A": 7.8, "plane_at_the_interface_before_relaxing": "2 Ni and 4 Si", "strain_in_the_plane": "−0.5% and −0.6%"}, "shortest_distance_across": "1.69 Å, from the electrode's Si to the film's O"}, "warnings": ["Some of these results are doubtful; see the notes after them."], "definitions": "The permittivity is along the film's normal. For a film of thickness t, 1/C per area is t/(ε ε₀) plus this one interface's inverse capacitance, and a capacitor's other interface adds its own. t counts from where the film would begin if all its atoms had the density of its middle, and each Å by which that plane is moved into the film adds 11.29/ε m²/F. A negative value only means that the film acts thinner than t. The added oxide thickness is the same quantity in Å of SiO₂. The electrode's imperfect screening is included. A small part of that, the Fermi level's rise within its bands, was worked out from its levels outside the program. Here t counts from 1.38 Å above the electrode's highest atom. Our DFT code's own output counts t from the input's dielectric_boundary, midway between the two sides, and lacks that small part, so it prints another value.", "with_relaxed_ions": {"method": "r²SCAN+rVV10, on 5×4 k-points with 0.15 eV of Gaussian smearing. A charged sheet over the film draws in 3×10¹² electrons per cm², and the values come from a straight line through the potential's change in the film. The ions relax in its field, at 0 K, with the film free along its normal and in shear but clamped in its plane. Constant forces cancel those that the first relaxation left.", "program": "Our DFT code (PAW, 500 eV)", "known_error": "The permittivity was a median of 4% from measurements at room temperature, on 39 crystals, but four of the five measured above 30 came out 18 to 110% too high. The inverse capacitance failed its check, and in trials on about 40 stacks a thicker film, a tighter relaxation or an electrode's finer k-mesh moved it by up to 0.8 m²/F, but for one that then fell into another structure.", "errors_from_the_lines_bend_and_any_leak_alone": {"permittivity": 0.1, "inverse_capacitance_m2_per_F": 0.02}, "static_permittivity": 27.2, "inverse_interface_capacitance_m2_per_F": 0.7, "added_oxide_thickness_A": 0.3}, "with_frozen_ions": {"method": "r²SCAN+rVV10, on 5×4 k-points with 0.15 eV of Gaussian smearing. A charged sheet over the film draws in 3×10¹² electrons per cm², and the values come from a straight line through the potential's change in the film. The ions are frozen.", "program": "Our DFT code (PAW, 500 eV)", "known_error": "The permittivity was 5% too high on average, against 36 measured crystals. This inverse capacitance wasn't compared with measurements. A k-mesh twice as fine moved it by up to 0.3 m²/F on ten electrodes. VASP repeated it within 0.5 on five of the six stacks that had a value in both codes.", "errors_from_the_lines_bend_and_any_leak_alone": {"permittivity": 0.008, "inverse_capacitance_m2_per_F": 0.05}, "electronic_permittivity": 4.44, "inverse_interface_capacitance_m2_per_F": 0.2, "added_oxide_thickness_A": 0.1}, "bulk_crystal": {"method": "The dielectric response of the film's bulk crystal in r²SCAN+rVV10, along the film's normal, at 0 K and in a fixed cell", "program": "our DFT code", "known_error": "Against measurements, the electronic value was 5% too high on average (41 crystals). The static one was a median of 5% off (43), but up to 60% too high where a mode is soft, and over three times too high in rutile.", "pressure_at_this_lattice_GPa": 0.5, "static_permittivity": 26.4, "electronic_permittivity": 4.42}, "structure": {"about": "As relaxed above. The first 80 atoms are the film's.", "cell_in_the_plane_A": [[5.35, 0.0], [0.0, 7.558]], "symbols": "O O La La Al Al O O O O O O La La Al Al O O O O O O La La Al Al O O O O O O La La Al Al O O O O O O La La Al Al O O O O O O La La Al Al O O O O O O La La Al Al O O O O O O La La Al Al O O O O Ni Si Si Ni Si Si Ni Si Si Ni Si Si Ni Si Si Ni Si Si Ni Si Si Ni Si Si Ni Si Si Ni Si Si", "positions_A": "1.68 7.54 36.19; 1.68 3.77 36.19; 2.65 1.88 35.28; 2.66 5.66 35.25; 0.20 7.52 35.12; 0.20 3.79 35.12; 5.32 1.88 35.23; 5.19 5.66 35.33; 3.97 3.74 34.02; 1.25 7.44 33.66; 3.97 0.01 34.02; 1.25 3.88 33.66; 5.34 5.66 32.46; 5.36 1.88 32.54; 2.71 3.77 32.52; 2.71 7.55 32.52; 2.84 5.66 32.46; 2.61 1.88 32.59; 1.46 7.50 31.08; 4.12 3.64 31.26; 1.45 3.81 31.08; 4.12 0.12 31.26; 2.70 1.88 29.85; 2.68 5.66 29.82; 5.38 7.55 29.83; 5.38 3.76 29.83; 0.15 1.88 29.78; 5.23 5.66 29.90; 3.99 3.70 28.55; 1.30 7.40 28.44; 3.98 0.05 28.55; 1.31 3.91 28.44; 5.36 5.66 27.14; 5.36 1.88 27.17; 2.69 3.77 27.16; 2.69 7.55 27.16; 2.84 5.66 27.11; 2.54 1.88 27.21; 1.39 7.47 25.78; 4.06 3.62 25.86; 1.38 3.84 25.78; 4.06 0.13 25.87; 2.68 1.88 24.50; 2.67 5.66 24.47; 5.35 7.55 24.49; 5.35 3.77 24.49; 0.16 1.88 24.44; 5.20 5.66 24.54; 3.97 3.69 23.19; 1.30 7.41 23.10; 3.97 0.07 23.20; 1.30 3.91 23.10; 5.34 5.66 21.80; 5.35 1.88 21.83; 2.68 3.77 21.81; 2.68 7.54 21.81; 2.82 5.66 21.78; 2.52 1.88 21.86; 1.40 7.47 20.40; 4.07 3.64 20.54; 1.40 3.84 20.40; 4.07 0.11 20.54; 2.67 1.88 19.17; 2.66 5.66 19.12; 5.33 7.55 19.14; 5.33 3.77 19.14; 0.13 1.88 19.11; 5.23 5.66 19.19; 3.92 3.71 17.92; 1.21 7.44 17.65; 3.92 0.05 17.92; 1.21 3.87 17.65; 5.30 5.66 16.41; 0.01 1.88 16.49; 2.70 3.76 16.52; 2.70 -0.01 16.52; 2.72 5.66 16.55; 2.51 1.88 16.61; 4.13 3.69 15.36; 4.13 0.06 15.36; 0.31 1.90 6.12; 1.73 3.79 6.00; 4.24 3.79 6.00; 2.99 3.78 8.05; 4.33 1.89 7.92; 1.65 1.89 7.91; 0.31 1.89 9.84; 1.66 3.78 9.90; 4.33 3.78 9.89; 3.01 3.78 11.84; 4.31 1.89 11.76; 1.71 1.89 11.71; 0.37 1.88 13.42; 1.55 3.78 13.76; 4.44 3.77 13.70; 0.31 5.68 6.12; 1.73 0.01 6.00; 4.24 0.01 6.00; 2.99 7.56 8.05; 4.33 5.67 7.92; 1.65 5.67 7.91; 0.32 5.67 9.82; 1.66 7.56 9.90; 4.33 7.56 9.89; 3.01 -0.01 11.84; 4.31 5.66 11.73; 1.69 5.67 11.72; 0.33 5.66 13.43; 1.55 7.54 13.77; 4.44 0.00 13.70"}, "notes_on_the_results": {"warnings": ["In the film's middle, bonds have changed by 0.06 Å rms and the spacing by +0.2%. So it is no longer quite the named crystal."]}, "run_times": ["structure search with the learned potential PET-MAD and D3 (110 atoms): 454 s on 16 vCPUs (AMD EPYC).", "r²SCAN+rVV10 relaxation of the stack in our DFT code (110 atoms): 435 s on 16 vCPUs (AMD EPYC).", "r²SCAN+rVV10 gating of the stack with frozen ions in our DFT code (110 atoms): 604 s on 16 vCPUs (AMD EPYC).", "r²SCAN+rVV10 gating of the stack with relaxed ions in our DFT code (110 atoms): 2,498 s on 32 vCPUs (AMD EPYC).", "r²SCAN+rVV10 dielectric response of the bulk crystal in our DFT code (10 atoms): 48 s on 16 vCPUs (AMD EPYC)."]}